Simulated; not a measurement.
{"title": "Ni dissolved in CoSi₂", "series": ["Guests in CoSi₂, between the sites", "Guests in CoSi₂, on the Co site", "Guests in CoSi₂, on the Si site", "Ni in silicides, between the sites", "Ni in silicides, on a metal's site", "Ni in silicides, on a non-metal's site"], "method": "Plane-wave PAW DFT in our DFT code, in a neutral periodic cell of the ideal crystal, of fixed size, at 0 K, with no zero-point energy or spin–orbit coupling. The learned potential PET-OMat-S 1.0 proposed starting structures, and gives none of the values. r²SCAN relaxed them with quicker settings: a 2×2×2 k-mesh, a smearing of 0.2 eV, coarser grids, larger cores for a host's late metals, and plane waves that fade out around 390 eV. r²SCAN's energies are single points at those structures, on a 5×5×5 mesh (interpolated from a coarser one) with that cutoff at 510 eV and a search for lower electronic and magnetic states, and are extrapolated from a smearing of 0.1 eV to none. PBEsol, RPBE and optB86b-vdW gave single points on the coarse mesh, with spin only where r²SCAN has moments and with those structures stretched to each one's own lattice, and take r²SCAN's correction for the mesh.", "definitions": "A solution energy is that of putting one guest atom in the crystal, and is positive where that costs energy. The guest comes from face-centred cubic Ni, whose atoms' moments, in μB, are 0.7 in r²SCAN, 0.6 in PBEsol, 0.7 in RPBE and 0.6 in optB86b-vdW. A removed host atom goes to a reservoir at either of two limits. Each is where the host meets that pure element (hexagonal close-packed Co; diamond-cubic Si) or, if that comes first, where the other element's vacancies cost nothing. Each method has its own limits, which are named as in r²SCAN. These are outer bounds, which ignore antisites, the host's other compounds and any that the guest would form. A relaxation volume is by how much the defect would swell a free crystal, from the cell's pressure. The strain energy is roughly what that swelling would take off the solution energy, and hasn't been taken off. A route's highest saddle includes the making of any vacancy, and so is its activation energy in equilibrium, along its easiest direction. Routes and sites that aren't listed aren't compared, and may be lower.", "known_errors": "These solution energies haven't been checked against measurements. Interstitials' barriers in compounds haven't been checked against measurements. In compounds, activation energies were on average 51% off the measured ones, and 9 of 10 were too high. That misses our mark for the values. In tests, a final mesh 1.6 times as dense moved 9 solution energies by 0.03 eV on average (0.9% of their size, and 0.06 eV at most). Cells of twice the size moved 15 solution energies by 0.05 eV on average (1.4% of their size, and 0.19 eV at most). VASP in our DFT code's place moved 9 solution energies by 0.01 eV on average (0.3% of their size, and 0.03 eV at most).", "doubts": ["Some of these results are doubtful; see the notes after them."], "host": {"name": "CoSi₂", "structure": "fluorite", "space_group": "Fm-3m (225)", "r²SCAN lattice constants, Å": [5.316, 5.316, 5.316], "r²SCAN bulk modulus, GPa": 197, "supercell": "192 sites, at least 15.04 Å from their images", "formation energy, eV per atom": {"r²SCAN": -0.41, "PBEsol": -0.58, "RPBE": -0.41, "optB86b-vdW": -0.45}, "r²SCAN mean Bader charges, e": {"Co": -1.16, "Si": 0.58}, "r²SCAN chemical potentials, in eV from the pure elements'": {"Co-rich": {"Co": 0.0, "Si": -0.62}, "Si-rich": {"Co": -1.23, "Si": 0.0}}}, "sites": {"on the Co site": {"solution energy, eV": {"against pure Co": {"r²SCAN": -0.25, "PBEsol": 0.0, "RPBE": -0.04, "optB86b-vdW": 0.01}, "Co-rich": {"r²SCAN": -0.25, "PBEsol": 0.0, "RPBE": -0.04, "optB86b-vdW": 0.01}, "Si-rich": {"r²SCAN": -1.48, "PBEsol": -1.73, "RPBE": -1.28, "optB86b-vdW": -1.34}}, "agreement": "r²SCAN, PBEsol, RPBE and optB86b-vdW put its value against pure Co from -0.25 to 0.01 eV, a spread of 104% of r²SCAN's value, and differ on its sign.", "in r²SCAN": {"guest's nearest atoms' distances, Å": {"Si": [2.33, 2.33, 2.33, 2.33, 2.33, 2.33, 2.33, 2.33]}, "guest's Bader charge, e": -1.14, "guest's Bader volume, Å³": 13.6, "guest's moment, μB": 0.0, "relaxation volume, Å³": 0.7, "those distances in the perfect crystal, Å": {"Si": [2.3, 2.3, 2.3, 2.3, 2.3, 2.3, 2.3, 2.3]}, "guest's distance from the site, Å": 0.0, "largest move of a host atom, Å": 0.03, "strain energy of the fixed cell, eV": 0.0, "atoms around the guest (x y z from it, Å)": "Si -1.34 1.34 -1.34; Si -1.34 1.34 1.34; Si 1.34 1.34 -1.34; Si 1.34 -1.34 -1.34; Si -1.34 -1.34 1.34; Si 1.34 -1.35 1.34; Si -1.35 -1.35 -1.35; Si 1.35 1.35 1.35"}}, "on the Si site": {"solution energy, eV": {"against pure Si": {"r²SCAN": 1.19, "PBEsol": 1.27, "RPBE": 0.98, "optB86b-vdW": 1.03}, "Co-rich": {"r²SCAN": 0.57, "PBEsol": 0.41, "RPBE": 0.36, "optB86b-vdW": 0.36}, "Si-rich": {"r²SCAN": 1.19, "PBEsol": 1.27, "RPBE": 0.98, "optB86b-vdW": 1.03}}, "agreement": "r²SCAN, PBEsol, RPBE and optB86b-vdW put its value against pure Si from 0.98 to 1.27 eV, a spread of 24% of r²SCAN's value.", "in r²SCAN": {"guest's nearest atoms' distances, Å": {"Co": [2.29, 2.29, 2.29, 2.29], "Si": [2.66, 2.67, 2.67, 2.67, 2.67, 2.67]}, "guest's Bader charge, e": 0.02, "guest's Bader volume, Å³": 11.9, "guest's moment, μB": 0.0, "relaxation volume, Å³": -0.3, "those distances in the perfect crystal, Å": {"Co": [2.3, 2.3, 2.3, 2.3], "Si": [2.66, 2.66, 2.66, 2.66, 2.66, 2.66]}, "guest's distance from the site, Å": 0.0, "largest move of a host atom, Å": 0.02, "strain energy of the fixed cell, eV": 0.0, "atoms around the guest (x y z from it, Å)": "Co -1.32 1.32 1.32; Co 1.32 -1.32 1.32; Co 1.32 1.32 -1.32; Co -1.32 -1.32 -1.32; Si 0.00 0.00 -2.66; Si 0.00 -2.67 0.00; Si -2.67 0.00 0.00; Si 2.67 0.00 0.00; Si 0.00 2.67 0.00; Si 0.00 0.00 2.67"}}, "added, as an interstitial": {"solution energy, eV": {"r²SCAN": -0.85, "PBEsol": -0.94, "RPBE": -0.67, "optB86b-vdW": -0.68}, "agreement": "r²SCAN, PBEsol, RPBE and optB86b-vdW put it from -0.94 to -0.67 eV, a spread of 32% of r²SCAN's value.", "in r²SCAN": {"form": "The guest is on a site of Co, 0.01 Å from its centre. An atom of Co (5.9 Å from the guest) lies off the sites, 2.41 Å from an atom of Si.", "guest's nearest atoms' distances, Å": {"Si": [2.32, 2.32, 2.33, 2.33, 2.33, 2.33, 2.33, 2.34]}, "guest's Bader charge, e": -1.14, "guest's Bader volume, Å³": 13.6, "guest's moment, μB": 0.0, "relaxation volume, Å³": 3.4, "atoms around the guest (x y z from it, Å)": "Si 1.34 1.34 -1.34; Si 1.34 1.34 1.34; Si 1.33 -1.36 1.34; Si -1.36 1.33 1.34; Si -1.36 1.33 -1.34; Si 1.34 -1.35 -1.34; Si -1.35 -1.35 1.34; Si -1.35 -1.35 -1.34", "strain energy of the fixed cell, eV": 0.0}}}, "compared": {"Co-rich": {"lowest of these sites": {"r²SCAN": "interstitial", "PBEsol": "interstitial", "RPBE": "interstitial", "optB86b-vdW": "interstitial"}, "each route's highest saddle over the guest on its lowest site, eV": {"as an interstitial": {"r²SCAN": 3.0, "PBEsol": 2.9, "RPBE": 2.63, "optB86b-vdW": 2.74}, "by Co vacancies": {"r²SCAN": 5.34, "PBEsol": 5.87, "RPBE": 5.09, "optB86b-vdW": 5.3}, "by Si vacancies": {"r²SCAN": 4.22, "PBEsol": 4.42, "RPBE": 3.69, "optB86b-vdW": 4.04}}, "lowest of these routes": {"r²SCAN": "as an interstitial", "PBEsol": "as an interstitial", "RPBE": "as an interstitial", "optB86b-vdW": "as an interstitial"}}, "Si-rich": {"lowest of these sites": {"r²SCAN": "Co site", "PBEsol": "Co site", "RPBE": "Co site", "optB86b-vdW": "Co site"}, "each route's highest saddle over the guest on its lowest site, eV": {"as an interstitial": {"r²SCAN": 3.62, "PBEsol": 3.7, "RPBE": 3.23, "optB86b-vdW": 3.4}, "by Co vacancies": {"r²SCAN": 3.51, "PBEsol": 3.2, "RPBE": 3.22, "optB86b-vdW": 3.27}, "by Si vacancies": {"r²SCAN": 6.07, "PBEsol": 6.96, "RPBE": 5.54, "optB86b-vdW": 6.04}}, "lowest of these routes": {"r²SCAN": "by Co vacancies", "PBEsol": "by Co vacancies", "RPBE": "by Co vacancies", "optB86b-vdW": "by Co vacancies"}}}, "notes_on_the_results": {"doubts": ["The route by Co vacancies has doubts, which its own record lists.", "The route by Si vacancies has doubts, which its own record lists."]}, "run_times": ["r²SCAN relaxation of the perfect supercell, in our DFT code (192 atoms): 121 s on 16 vCPUs (AMD EPYC).", "r²SCAN single points at the full cutoff, on the fine mesh with a search for lower electronic states, and on the coarse mesh, in our DFT code, 7 runs (192 to 193 atoms): 898 to 1,790 s each on 32 vCPUs (AMD EPYC, Intel Xeon).", "single points in PBEsol, RPBE, optB86b-vdW, in our DFT code, 4 runs (192 to 193 atoms): 211 to 3,263 s each on 8 vCPUs (AMD EPYC, Intel Xeon).", "relaxations of a reference crystal or molecule in each functional, in our DFT code, 8 runs (1 to 8 atoms): 6 to 29 s each on 8 vCPUs (AMD EPYC).", "a search for single sites' forms with the learned potential PET-OMat-S 1.0, which only proposes structures, 2 runs (192 atoms): 117 to 134 s each on 4 vCPUs (AMD EPYC).", "r²SCAN relaxations of one site, in our DFT code, 2 runs (192 atoms): 330 to 390 s each on 8 vCPUs (AMD EPYC).", "a search for forms and paths with the learned potential PET-OMat-S 1.0, which only proposes structures, 2 runs (193 atoms): 3,142 to 3,721 s each on 8 vCPUs (AMD EPYC).", "a stretch of the search for the lowest path, which is many r²SCAN relaxations and elastic bands, in our DFT code, 11 runs (193 atoms): 12 to 4,120 s each on 16 vCPUs (AMD EPYC, AMD EPYC 9755, Intel Xeon).", "r²SCAN single points at the full cutoff, on the fine mesh with a search for lower electronic states, and on the coarse mesh, in our DFT code (193 atoms): 109 s on one H100."]}